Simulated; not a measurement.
{"formula": "Y4PdAg2Ga", "space_group": "R-3m", "property": "surface energy and work function", "of": {"face": "(1 0 -1 1)", "terminations": ["Pd, with Y at 0.53 Å beneath it as cut", "Y, with Ag at 0.54 Å, Y at 1.08 Å and Ga at 1.63 Å beneath it as cut"]}, "method": {"name": "r²SCAN on a slab", "program": "dft", "known_error": "In our r²SCAN tests, work functions were 0.2 eV too low on average and up to 0.7 (37 faces of 16 crystals), and five elements' mean surface energies within 21% of measurement; compounds' are untested."}, "notes": ["The surface stress is rough: in our test on one face of a metal, it went from 0.8 to 1.9 N/m with the mesh and the thickness.", "The cut breaks 14.1 Y–Ag (3.05 to 3.14 Å), 11.8 Y–Y (3.52 to 3.66 Å), 9.4 Y–Pd (3.04 to 3.08 Å), 7.1 Pd–Ag (3.62 Å), 4.7 Ag–Ga (3.54 Å) and 4.7 Y–Ga (3.12 Å) bonds per nm², for the two new faces together.", "The slab's two sides differ, so its energy and stress are their means, and any pair of numbers is in the order of the terminations.", "The slab is bare and stoichiometric. A learned potential (PET-OMat) chose its cut and starting positions, from which r²SCAN relaxed it, with its middle held. A reconstruction may have been missed, and no other thickness was tried."], "structure": {"cell": {"a": 5.059, "c": 24.832}, "sites": [["Y", "6c", 0, 0, 0.1224], ["Y", "6c", 0, 0, 0.373], ["Pd", "3a", 0, 0, 0], ["Ag", "6c", 0, 0, 0.2469], ["Ga", "3b", 0, 0, 0.5]], "relaxed_in": "r²SCAN", "starting_structure": "a calculated one from the Alexandria database", "slab": {"atoms": 24, "thickness_A": 12.9, "surface_cell": {"a": 5.06, "b": 8.78, "gamma": 106.7}}}, "values": {"mean_surface_energy_J_per_m2": 1.27, "work_function_eV": [3.22, 2.98], "mean_tensile_surface_stress_averaged_over_directions_N_per_m": 0.6, "outer_atoms_move_out_from_slab_middle_A": [{"Pd": -0.44}, {"Y": -0.13}]}, "ground_state": {"method": "r²SCAN", "program": "dft", "energy_above_hull_meV_per_atom": 23, "magnetic_order": "none"}, "notes_on_the_results": {"notes": ["Another cut of this face gives 1.27 J/m²."]}, "run_times": {"this_property": ["The learned potential PET-OMat, first guess at the structure, which DFT may not use (8 atoms): 9 s on 4 vCPUs (AMD EPYC).", "The learned potential PET-OMat, screening and relaxations of candidate slabs, 3 runs (at most 112 atoms): from 33 s (1 face) to 3.9 min (15 faces) on 16 vCPUs, summing to 5.1 min.", "r²SCAN relaxation in a fixed cell, 6 runs (cell with vacuum): from 25 s (16 atoms, 64 k-points, 5 steps) to 2.5 min (32 atoms, 40 k-points, 5 steps) on 16 vCPUs, summing to 9.2 min.", "r²SCAN single point, 10 runs: from 9 s (16 atoms, 121 k-points, cell with vacuum) to 2.8 min (16 atoms, 704 k-points) on 16 vCPUs, summing to 17 min.", "r²SCAN single point (8 atoms, 968 k-points): 53 s on 4 vCPUs (AMD EPYC).", "Together these used 8.4 vCPU-hours.", "These runs were for 6 cuts of its faces together."]}}